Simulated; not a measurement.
{"formula": "Ca2AlWO6", "space_group": "P2_1/c", "property": "relaxed structure and formation energy", "method": {"name": "r²SCAN+U (U = 3 eV on W)", "program": "dft", "known_error": "On oxides and halides with a U in our tests, it missed measured formation enthalpies by 0.03 eV per atom and volumes by 1% on average. Its competing phases and elements may have used any of our builds. Put on one zero, their energies agreed within 0.13 meV per atom in nine of ten, but about one magnetic run in fifty ended in another state."}, "notes": ["A learned potential took the relaxation's first steps, and DFT finished it. No distortion of lower symmetry was looked for, except any that an order of spins or orbitals brings, so the crystal may be unstable against one.", "The values with spin–orbit coupling rest on a further run, with no atom moved and the spins started along c. All the others leave it out.", "The hull is built from a list of measured and predicted phases of these elements, in the same method. Most of those were relaxed by a learned potential and then loosely by DFT, which in a few left the potential's cell as it was.", "The energies of the metals with a U, and of O₂, F₂ and Cl₂, each have a shift that is fitted to measured formation enthalpies.", "A label such as O1 counts that element's sites, in the structure's order.", "The formation energy is relative to fcc Ca, fcc Al, W's fitted energy and O₂'s fitted energy.", "Our list of phases has no other structure of this formula, so none was compared.", "The formation energy isn't corrected for spin–orbit coupling.", "The gap in r²SCAN+U may be too narrow, but a U on Mo or W can also open a gap in a crystal that is really a metal.", "The magnetic orders were compared without spin–orbit coupling, which is strong on W, and can change which is lowest.", "r²SCAN+U can choose the wrong magnetic order, or give one to a crystal that really has none.", "A U can give moments to a compound with one d electron that really has none, as it does the metal SrVO₃, and VO₂, whose ions really pair."], "caution": "Some of these results are doubtful; see the notes after them.", "values": {"formation_energy_eV_per_atom": -3.034, "energy_above_hull_meV_per_atom": 26, "band_gap_eV": 1.4, "gap_is_direct": false, "least_direct_gap_eV": 1.43, "density_g_per_cm3": 5.85, "volume_Å3_per_atom": 10.98, "magnetic_order": "ferromagnetic", "kind_of_order_is_decided_in_this_method": true, "net_moment_μB_per_formula_unit": 1.0, "band_gap_with_spin_orbit_eV": 1.39, "dimensions_of_bonding": 3, "is_polar": false, "nearest_neighbours_Å": {"Al–O": 1.89, "W–O": 1.92, "Ca–O": 2.32}, "neighbours": {"Ca": "10 O (8 at 2.32 to 2.64 and 2 at 3.03 to 3.04 Å) [2 more O at 3.20 to 3.26 Å]", "Al": "6 O (4 at 1.89 and 2 at 1.96 Å) [AlO₆ octahedron]", "W": "6 O (2 at 1.92 and 4 at 2.00 Å) [WO₆ octahedron]", "O1": "1 W at 1.92 Å, 1 Al at 1.96 Å (W–O–Al 156°) and 3 Ca (1 at 2.40, 1 at 2.61 and 1 at 2.64 Å)", "O2": "1 Al at 1.89 Å, 1 W at 2.00 Å (Al–O–W 155°) and 3 Ca (1 at 2.36, 1 at 2.59 and 1 at 2.64 Å)", "O3": "1 Al at 1.89 Å, 1 W at 2.00 Å (Al–O–W 157°) and 4 Ca (2 at 2.32 to 2.43 and 2 at 3.03 to 3.04 Å)"}, "shortest_distances_of_other_pairs_Å": {"Ca–W": 3.13, "Ca–Al": 3.15, "Ca–Ca": 3.75, "Al–W": 3.79}, "lowest_mixture_of_other_formulas": [{"formula": "CaAl2O4", "space_group": "P2_1/m", "share_of_atoms": 0.35, "formation_energy_eV_per_atom": -3.411, "structure_is_from": "the Materials Project"}, {"formula": "Ca3WO6", "space_group": "R-3", "share_of_atoms": 0.333, "formation_energy_eV_per_atom": -3.064, "structure_is_from": "the Materials Project"}, {"formula": "CaWO4", "space_group": "I4_1/a", "share_of_atoms": 0.3, "formation_energy_eV_per_atom": -2.815, "structure_is_from": "the Materials Project"}, {"formula": "W", "share_of_atoms": 0.017}], "energy_above_that_mixture_meV_per_atom": 26}, "structure": {"cell": {"a": 5.32, "b": 5.406, "c": 9.332, "beta": 125.11}, "sites": [["Ca", "4e", 0.2464, 0.0393, 0.7516], ["Al", "2a", 0, 0, 0], ["W", "2d", 0.5, 0, 0.5], ["O", "4e", 0.1784, 0.2089, 0.4655], ["O", "4e", 0.2433, 0.7024, 0.4607], ["O", "4e", 0.3151, 0.0175, 0.243]], "relaxed_in": "r²SCAN+U (U = 3 eV on W)", "before_relaxation": {"source": "a calculated one from the Alexandria database", "space_group": "P2_1/c", "cell": {"a": 5.402, "b": 5.467, "c": 9.396, "beta": 124.64}, "sites": [["Ca", "4e", 0.2395, 0.039, 0.7469], ["Al", "2a", 0, 0, 0], ["W", "2d", 0.5, 0, 0.5], ["O", "4e", 0.1593, 0.2199, 0.4573], ["O", "4e", 0.2534, 0.7125, 0.4625], ["O", "4e", 0.3188, 0.02, 0.2419]]}}, "notes_on_the_results": {"notes": ["Through its 10 O, Ca shares faces with 2 Ca, 2 Al and 2 W, edges with 4 Ca, 2 Al and 2 W, and corners with 8 Ca. Through its 6 O, Al shares faces with 4 Ca, edges with 4 Ca, and corners with 6 W. Through its 6 O, W shares faces with 4 Ca, edges with 4 Ca, and corners with 6 Al.", "The Ca₃WO₆ in the mixture lies 8 meV per atom below a measured form, which is in space group P2_1/c (COD 1563081).", "The lowest calculated mixture of competing phases rests on the fitted energy of W, with which that metal's compounds are usually off by 0.1 eV for each of its atoms, and seldom by over 0.3. Alloys and other metal-rich compounds of W are left out in r²SCAN+U, and one of them might lower the mixture.", "Occupations of the d shells' natural orbitals, out of 1 for each spin, with U = 3 eV on W: W, majority 0.98, 0.38, 0.35, 0.33, 0.30 and minority 0.36, 0.35, 0.28, 0.27, 0.23.", "The electrons with a U may settle in several states, and this is the lowest that a search found in this cell.", "The band gap is indirect, from a point near k = (0.17, 0.03, 0.29) to Γ. Both edges of the gap belong to the majority spin. The least direct gap within one spin lies at a point near k = (0.05, 0, 0.39). Here k is in the reciprocal axes of the conventional cell."]}, "run_times": {"relaxation_and_ground_state": ["The learned potential PET-MAD, first guess at the structure, which DFT may not use (20 atoms): 13 s on 4 vCPUs (AMD EPYC).", "r²SCAN+U single point, 9 runs (20 atoms): from 11 s (36 k-points, light settings) to 26 s (36 k-points, spin-polarised) on 4 vCPUs (AMD EPYC), summing to 2.8 min.", "r²SCAN+U single point, 14 runs (spin-polarised): from 9 s (40 atoms, 24 k-points, light settings) to 98 s (80 atoms, 48 k-points) on 16 vCPUs (AMD EPYC), summing to 6.4 min.", "r²SCAN+U search for the lowest filling of the orbitals, 2 runs (20 atoms, 12 k-points, spin-polarised, light settings): 15 s to 5.3 min each on 4 vCPUs (AMD EPYC).", "r²SCAN+U relaxation (20 atoms, 36 k-points, spin-polarised, 14 steps): 25 s on 16 vCPUs (AMD EPYC).", "r²SCAN+U single point with band energies, 4 runs (20 atoms, spin-polarised): from 15 s (36 k-points, bands at 17 k-points) to 42 s (192 k-points, bands at 97 k-points) on 16 vCPUs (AMD EPYC), summing to 92 s.", "r²SCAN+U+SOC single point with band energies (20 atoms, 36 k-points, bands at 17 k-points): 78 s on 16 vCPUs (AMD EPYC).", "Together these used 3.2 vCPU-hours."]}}